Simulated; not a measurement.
{"formula": "C28H20Cl6N4", "space_group": "P-1", "property": "refractive index and optical absorption", "method": {"name": "r²SCAN+rVV10 by independent particles, moved to HSE06's gap, without excitons, local fields, phonons or spin–orbit coupling", "program": "dft", "known_error": "In our tests on three crystals of molecules or rare-gas atoms the refractive index was 6 to 9% too high, partly because their relaxed cells are denser than the measured ones."}, "notes": ["Local fields, which are strong in a molecule or a molecular ion, would lower the index most along its bonds, and can halve the birefringence.", "The onsets rest on HSE06's gap, which is too narrow in such crystals, and leave out excitons, which lower a real edge and so take back much of that error, or reverse it. In our two tests, that gap lay 0.3 and 0.4 eV above the measured edge of absorption."], "caution": "The crystal's structure or ground state is in some doubt; see the notes after the results.", "structure": {"cell": {"a": 6.194, "b": 9.233, "c": 12.328, "alpha": 70.67, "beta": 76.96, "gamma": 83.83}, "sites": [["C", "2i", 0.0129, 0.4136, 0.1649], ["C", "2i", 0.061, 0.8997, 0.7212], ["C", "2i", 0.0635, 0.6458, 0.4299], ["C", "2i", 0.0947, 0.4231, 0.5974], ["C", "2i", 0.1002, 0.1698, 0.3078], ["C", "2i", 0.1445, 0.6574, 0.8603], ["C", "2i", 0.1399, 0.3292, 0.2488], ["C", "2i", 0.1623, 0.571, 0.5267], ["C", "2i", 0.1805, 0.8151, 0.8039], ["C", "2i", 0.2222, 0.0905, 0.3955], ["C", "2i", 0.3679, 0.1688, 0.4214], ["C", "2i", 0.3896, 0.7561, 0.1317], ["C", "2i", 0.4006, 0.3258, 0.3565], ["C", "2i", 0.4397, 0.5885, 0.6209], ["H", "2i", 0.0403, 0.5354, 0.1228], ["H", "2i", 0.0911, 0.0207, 0.6761], ["H", "2i", 0.1189, 0.7592, 0.3754], ["H", "2i", 0.1626, 0.3624, 0.6746], ["H", "2i", 0.197, 0.9691, 0.4421], ["H", "2i", 0.2447, 0.5916, 0.9229], ["H", "2i", 0.3054, 0.8683, 0.8256], ["H", "2i", 0.3472, 0.6413, 0.1923], ["H", "2i", 0.4336, 0.4665, 0.6724], ["H", "2i", 0.461, 0.1164, 0.4898], ["N", "2i", 0.2921, 0.4033, 0.2727], ["N", "2i", 0.3188, 0.6536, 0.5451], ["Cl", "2i", 0.1421, 0.8526, 0.0921], ["Cl", "2i", 0.4175, 0.2679, 0.9916], ["Cl", "2i", 0.4895, 0.1443, 0.7967]], "relaxed_in": "r²SCAN+rVV10", "starting_structure": "a measured one from the Crystallography Open Database"}, "values": {"refractive_index_at_long_wavelengths": 2.02, "electronic_permittivity": 4.1, "refractive_index_at_589_nm": 2.47, "refractive_index_at_589_nm_by_polarisation": {"at 42° from c": 1.68, "at 36° from b": 1.93, "at 26° from a": 3.43}, "birefringence_at_long_wavelengths": 0.862, "birefringence_at_589_nm": 1.746, "abbe_number": null, "onset_of_direct_absorption_at_1_per_μm_eV": 2.31, "onset_above_band_gap_eV": 0.01, "onset_of_direct_absorption_at_10_per_μm_eV": 2.31, "direct_absorption_at_589_nm_per_μm": 0, "efficiency_of_an_ideal_solar_cell_0.5_μm_thick_by_direct_absorption_percent": 16.2}, "ground_state": {"method": "r²SCAN+rVV10", "program": "dft", "energy_above_hull_meV_per_atom": 323, "magnetic_order": "none"}, "notes_on_the_results": {"notes": ["Every transition is moved up by 0.57 eV, which makes the least direct gap 2.31 eV, as in HSE06. That is also its band gap, to within 0.02 eV.", "The transition across r²SCAN+rVV10's least direct gap, at Γ, is allowed: its Kane energy 2|p|²/m is 2.85 eV, as a mean over polarisations.", "Some polarisation reaches 1 per μm at 2.31 eV, and at 3.28 eV all of them do, a spread of 0.97 eV. The first polarisation lies at 19° from a and the last at 50° from a, 69° apart.", "Up to 9 eV, the mean ε₂, smoothed by 0.1 eV, has 6 peaks, of which the lowest in energy and the most prominent are 4.5 at 2.4 eV, 3.4 at 3.2 eV, 2.5 at 4.5 eV and 1.9 at 6.2 eV.", "The mean index doesn't rise from 656 nm to 486, where it is 2.28 and 1.95, so it has no Abbe number.", "Sunlight (AM1.5G) offers 8.9 mA/cm² above the band gap of 2.30 eV, of which a film 500 nm thick on a mirror, with no reflection at its front, absorbs 8.8. With only the radiative loss of a perfect absorber with that gap, a film's efficiency would be 16.2%.", "The remaining notes are on the crystal's structure and ground state.", "In our tests on crystals of molecules, so narrow a gap in r²SCAN+rVV10 was typically 25 to 40% narrower than HSE06's, which may itself be too narrow."]}, "run_times": {"this_property": ["HSE06 single point with band energies (58 atoms, 20 k-points, bands at 6 k-points): 33 s on 32 vCPUs (AMD EPYC).", "r²SCAN+rVV10 single point with independent-particle optics (58 atoms, 30 k-points, 247 bands, k·p interpolation between the k-points): 42 s on 16 vCPUs (AMD EPYC).", "r²SCAN+rVV10 single point with independent-particle optics (58 atoms, 30 k-points, 1 k-point for the optics, 77 empty bands): 35 s on 16 vCPUs (AMD EPYC).", "Together these used 38 vCPU-minutes."]}}